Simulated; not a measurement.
{"material": "amorphous SiO₂/largely crystalline HfO₂ with an oxide layer of 50% Ce and 50% Ga", "family": "dipole layers between amorphous silica and largely crystalline hafnia", "design": {"dopant": "Ce", "codopant": "Ga", "share": 50}, "added_cations_1e14_per_cm2": {"Ce": 3.63, "Ga": 3.63}, "method": "Learned potentials made this structure. NEP89 quenched the two films, and PET-MAD relaxed them, and then, with every mass set to 25 u, melted the middle of the stack at 5000 K, held it at 3200 K for 4.5 ps, cooled it to 1400 K in 9 ps and then to 100 K, and relaxed it. r²SCAN at 500 eV (PAW, Γ point, dipole correction) then relaxed it for up to 12 steps, towards 0.12 eV/Å. Atoms tagged 0 stayed where the potentials put them, and those tagged 2 moved as one body. The undoped stacks' and crystalline oxides' values were calculated beforehand in the DFT code, with the same PAW files. A threshold shift is the vacuum step of a blank, which is the same stack with a layer of HfO₂, less this stack's.", "check_against_measurements": "This method missed its check: for six elements, differences between mean shifts were 0.32 V off, where 0.25 was allowed and predicting no change gives 0.44. That supports a large change's direction, and not its size. The other quantities are unchecked. No measured shift was compared for Ce. No measured shift was compared for Ga.", "limits": "There is no silicon channel, gate metal or fixed charge, and the layer was put at the interface by hand. The potentials have no explicit long-range electrostatics. PET-MAD's energies favour large dipoles more than r²SCAN's do, so it probably exaggerates differences between layers. The slab's free faces can set its gap. The melt's height is fixed by an assumed volume for each oxide, which the added thickness mostly repeats.", "note": "This is one small glass. Its step scatters from glass to glass by 0.6 to 1.2 V, depending on the layer, so only the mean of many is a prediction. A state's shares are as the DFT code divides it among the atoms, and another division would give other shares.", "zero_of_the_shifts": "The blank only adds HfO₂ to HfO₂, which should shift nothing, yet its vacuum step lies 0.26 ± 0.05 V from that of the stack with no layer, for an unknown cause. So the zero of these shifts is unsure by about that much, and those from the blank were mostly more negative than the measured ones. This layer's mean shift is negative from the blank and positive from the stack with no layer, so the calculation doesn't show which way it moves a threshold.", "threshold_shift_of_all_cells_V": {"mean": -0.253, "standard_error": 0.059, "cells": 126, "mean_from_the_stack_with_no_layer": 0.024}, "r2SCAN": {"vacuum_step_hafnia_less_silica_eV": -1.4, "slab_gap_eV": 1.396, "highest_filled_state_shares": {"O": 0.95, "Si": 0.04, "Hf": 0.0, "Ga": 0.01, "Ce": 0.0}, "lowest_empty_state_shares": {"O": 0.03, "Si": 0.0, "Hf": 0.0, "Ga": 0.0, "Ce": 0.97}, "threshold_shift_V": -0.227, "largest_force_left_eV_per_angstrom": 0.087, "dopants": {"Ce": {"effective_coordination_number": 4.07, "oxygen_bond_angstrom": 2.115, "share_of_its_oxygens_on_Si": 0.2, "share_of_its_oxygens_on_Hf": 0.53}, "Ga": {"effective_coordination_number": 4.14, "oxygen_bond_angstrom": 1.867, "share_of_its_oxygens_on_Si": 0.41, "share_of_its_oxygens_on_Hf": 0.47}}, "Si_O_Si_bridges": 41, "oxygens_on_one_Si": 15, "O_O_bonds": 0}, "structure_from_the_learned_potentials": {"cell_angstrom": [10.5, 10.5, 29.0], "elements": "O O O Si O Si Si Si O O O O O O Si O Si Si O O O O O O Si O Si O O Si Si Si O Si O O O Si Si O O O O O O O O Si O O O Si O Si O O O O O O Si O Si O Si O Si O Si O Si O O O O O O O Hf O O O O O O Hf Hf Hf O Hf O Hf O O Hf O O O O O O O O O O Hf O O Hf O O O O Hf O Hf Hf O O O O Hf O Hf O O Hf O O O Hf Hf O O Hf Hf Hf Hf O Hf Hf O O Hf O Ga O O O O O O O Ce Ce O O O Ce Ga Ga O O O Ga Ce", "tags": "1010001111111110011110001100010101011111001110111010111000000010011100001121121121221222111112221212112112221122111122222121122111112122222122211111111111111111111111", "positions_angstrom": [[5.593, 7.658, 11.434], [4.009, 0.845, 5.725], [1.821, 1.378, 11.435], [4.506, 9.771, 5.84], [3.148, 3.468, 6.192], [2.521, 4.906, 6.788], [3.446, 5.07, 9.816], [9.326, 3.013, 9.237], [0.301, 2.534, 14.369], [1.131, 3.8, 12.174], [8.019, 8.21, 12.225], [9.106, 3.714, 12.826], [5.077, 5.305, 10.112], [0.597, 2.425, 18.667], [5.37, 1.114, 12.336], [4.399, 2.02, 8.085], [7.486, 9.611, 6.031], [4.582, 0.998, 9.436], [5.41, 5.54, 15.404], [3.261, 0.117, 9.78], [6.153, 8.176, 14.067], [7.993, 0.663, 5.89], [10.472, 0.589, 6.274], [8.596, 8.468, 5.617], [6.419, 8.542, 12.537], [6.856, 4.682, 12.543], [9.773, 7.464, 6.172], [3.448, 8.718, 5.128], [9.188, 4.302, 8.302], [1.044, 2.42, 15.805], [3.411, 1.947, 6.787], [4.145, 6.338, 16.002], [0.634, 7.739, 5.283], [1.554, 2.876, 10.913], [2.069, 1.305, 7.445], [2.67, 10.244, 14.891], [2.718, 6.083, 10.818], [0.1, 3.832, 13.418], [8.826, 7.389, 11.05], [8.207, 3.055, 10.424], [2.666, 6.396, 6.08], [0.243, 10.16, 8.67], [2.91, 6.424, 14.964], [2.85, 3.569, 10.191], [2.913, 9.9, 17.869], [9.349, 5.873, 6.1], [5.822, 10.297, 9.4], [2.685, 10.475, 11.355], [1.368, 7.903, 9.456], [8.902, 1.745, 8.168], [5.157, 1.765, 10.754], [9.834, 4.478, 6.813], [7.644, 6.463, 10.336], [7.72, 3.405, 12.044], [0.311, 2.849, 9.817], [1.863, 9.152, 6.968], [10.144, 7.732, 7.749], [6.03, 9.548, 5.258], [9.42, 3.087, 6.008], [0.948, 4.583, 6.962], [9.185, 1.55, 6.568], [3.348, 5.159, 8.146], [5.996, 6.634, 10.213], [7.209, 9.273, 7.594], [2.166, 7.961, 5.854], [7.028, 1.958, 12.306], [0.044, 8.594, 9.018], [7.503, 0.786, 15.778], [1.078, 0.036, 7.33], [4.611, 9.432, 7.437], [5.838, 8.989, 8.392], [5.655, 7.423, 8.78], [0.711, 7.75, 20.241], [0.713, 5.92, 18.031], [1.729, 4.267, 23.819], [3.113, 0.674, 20.006], [6.106, 2.704, 17.945], [4.168, 0.758, 23.869], [9.874, 0.75, 18.524], [7.699, 3.964, 15.554], [1.764, 2.52, 21.863], [8.679, 2.474, 17.95], [1.728, 0.767, 23.816], [6.981, 7.761, 23.82], [8.573, 5.695, 18.047], [5.606, 4.261, 22.346], [0.358, 4.264, 22.344], [8.274, 6.01, 23.444], [0.435, 9.485, 18.209], [7.269, 2.509, 19.727], [0.528, 0.962, 16.486], [4.636, 4.236, 18.439], [5.853, 4.141, 20.172], [4.171, 4.26, 23.87], [5.605, 0.759, 22.347], [9.419, 0.763, 23.872], [5.035, 1.79, 13.781], [1.766, 9.512, 21.862], [8.311, 7.752, 19.657], [9.422, 4.262, 23.869], [5.73, 9.411, 18.305], [8.352, 9.768, 17.944], [9.737, 2.515, 22.054], [0.565, 0.554, 20.227], [10.228, 6.776, 11.505], [8.272, 9.51, 23.445], [9.742, 9.515, 22.056], [4.489, 2.51, 22.056], [7.218, 9.518, 19.728], [8.427, 4.162, 19.964], [7.016, 6.012, 21.86], [9.74, 6.012, 22.05], [3.149, 7.673, 19.392], [1.306, 5.789, 15.904], [5.878, 7.784, 20.246], [9.966, 4.189, 18.473], [8.271, 2.512, 23.447], [4.491, 9.509, 22.054], [7.017, 9.506, 21.863], [6.98, 4.264, 23.816], [1.73, 7.761, 23.813], [4.493, 0.69, 18.38], [1.767, 6.009, 21.857], [1.857, 6.107, 19.747], [7.969, 7.679, 16.088], [4.491, 6.01, 22.054], [0.355, 0.765, 22.346], [3.147, 4.448, 19.803], [0.745, 7.776, 16.088], [0.603, 4.408, 20.196], [1.891, 9.47, 19.715], [2.167, 2.51, 19.822], [9.422, 7.76, 23.866], [5.849, 0.837, 20.064], [0.358, 7.761, 22.341], [5.609, 7.759, 22.347], [3.022, 6.009, 23.442], [3.021, 2.511, 23.445], [4.171, 7.759, 23.87], [7.286, 5.954, 19.72], [3.022, 9.508, 23.444], [7.014, 2.51, 21.864], [6.978, 0.76, 23.816], [1.629, 9.656, 16.34], [4.885, 0.578, 16.392], [1.533, 7.41, 11.169], [3.982, 0.141, 12.296], [0.264, 5.203, 14.304], [9.595, 0.675, 11.643], [1.916, 9.126, 11.768], [5.743, 6.005, 18.4], [6.375, 10.166, 12.258], [9.2, 8.629, 9.994], [9.412, 7.722, 17.678], [8.107, 0.381, 10.724], [0.589, 3.828, 16.594], [4.564, 7.76, 16.676], [2.637, 2.476, 15.62], [7.273, 5.641, 14.515], [7.403, 2.445, 16.498], [4.83, 7.701, 18.579], [3.543, 2.492, 18.294], [8.404, 0.79, 19.966], [3.4, 5.389, 17.176], [3.79, 1.2, 14.953], [6.561, 9.48, 16.01]]}, "structure_after_r2SCAN": {"cell_angstrom": [10.5, 10.5, 29.0], "elements": "O O O Si O Si Si Si O O O O O O Si O Si Si O O O O O O Si O Si O O Si Si Si O Si O O O Si Si O O O O O O O O Si O O O Si O Si O O O O O O Si O Si O Si O Si O Si O Si O O O O O O O Hf O O O O O O Hf Hf Hf O Hf O Hf O O Hf O O O O O O O O O O Hf O O Hf O O O O Hf O Hf Hf O O O O Hf O Hf O O Hf O O O Hf Hf O O Hf Hf Hf Hf O Hf Hf O O Hf O Ga O O O O O O O Ce Ce O O O Ce Ga Ga O O O Ga Ce", "tags": "1010001111111110011110001100010101011111001110111010111000000010011100001121121121221222111112221212112112221122111122222121122111112122222122211111111111111111111111", "positions_angstrom": [[5.597, 7.533, 11.392], [4.009, 0.845, 5.725], [1.829, 1.293, 11.343], [4.506, 9.771, 5.84], [3.148, 3.468, 6.192], [2.521, 4.906, 6.788], [3.464, 5.019, 9.799], [9.34, 2.987, 9.2], [0.342, 2.072, 14.179], [1.069, 3.64, 12.125], [8.038, 8.137, 12.156], [9.045, 3.453, 12.873], [5.105, 5.225, 10.046], [0.685, 1.755, 18.501], [5.404, 0.979, 12.286], [4.399, 2.02, 8.085], [7.486, 9.611, 6.031], [4.584, 0.981, 9.421], [5.608, 5.051, 15.161], [3.3, 0.034, 9.741], [6.14, 8.06, 13.974], [7.993, 0.663, 5.89], [10.472, 0.589, 6.274], [8.596, 8.468, 5.617], [6.435, 8.422, 12.456], [6.898, 4.529, 12.433], [9.773, 7.464, 6.172], [3.448, 8.718, 5.128], [9.188, 4.302, 8.302], [1.112, 1.823, 15.594], [3.411, 1.947, 6.787], [4.296, 5.724, 15.786], [0.634, 7.739, 5.283], [1.562, 2.792, 10.838], [2.069, 1.305, 7.445], [2.856, 9.617, 14.763], [2.752, 6.027, 10.813], [0.079, 3.453, 13.378], [8.851, 7.308, 10.995], [8.235, 2.984, 10.385], [2.666, 6.396, 6.08], [0.243, 10.16, 8.67], [3.031, 5.802, 14.779], [2.848, 3.522, 10.152], [2.988, 9.267, 17.693], [9.349, 5.873, 6.1], [5.848, 10.308, 9.384], [2.688, 10.396, 11.296], [1.408, 7.865, 9.417], [8.902, 1.745, 8.168], [5.089, 1.725, 10.771], [9.834, 4.478, 6.813], [7.667, 6.406, 10.263], [7.717, 3.236, 11.955], [0.328, 2.783, 9.744], [1.863, 9.152, 6.968], [10.144, 7.732, 7.749], [6.03, 9.548, 5.258], [9.42, 3.087, 6.008], [0.948, 4.583, 6.962], [9.185, 1.55, 6.568], [3.348, 5.159, 8.146], [6.015, 6.555, 10.153], [7.209, 9.273, 7.594], [2.166, 7.961, 5.854], [7.04, 1.79, 12.201], [0.089, 8.581, 9.003], [7.646, 0.21, 15.581], [1.078, 0.036, 7.33], [4.611, 9.432, 7.437], [5.838, 8.989, 8.392], [5.655, 7.423, 8.78], [0.789, 7.096, 20.048], [0.831, 5.279, 17.873], [1.823, 3.596, 23.635], [3.184, 0.022, 19.844], [6.205, 2.083, 17.769], [4.262, 0.086, 23.685], [9.947, 0.106, 18.346], [7.848, 3.398, 15.512], [1.858, 1.849, 21.678], [8.772, 1.825, 17.778], [1.822, 0.096, 23.631], [7.074, 7.09, 23.636], [8.699, 5.068, 17.891], [5.699, 3.59, 22.162], [0.451, 3.592, 22.16], [8.368, 5.339, 23.26], [0.513, 8.862, 18.01], [7.356, 1.858, 19.552], [0.605, 0.36, 16.249], [4.733, 3.578, 18.257], [5.939, 3.477, 19.995], [4.264, 3.588, 23.686], [5.699, 0.088, 22.163], [9.512, 0.091, 23.687], [5.19, 1.494, 13.818], [1.86, 8.84, 21.677], [8.394, 7.104, 19.48], [9.515, 3.59, 23.685], [5.8, 8.77, 18.161], [8.42, 9.102, 17.76], [9.831, 1.843, 21.87], [0.628, -0.125, 20.048], [10.241, 6.691, 11.474], [8.366, 8.838, 23.261], [9.836, 8.844, 21.872], [4.582, 1.838, 21.872], [7.306, 8.863, 19.557], [8.521, 3.502, 19.788], [7.109, 5.341, 21.676], [9.834, 5.341, 21.866], [3.231, 7.014, 19.204], [1.472, 5.194, 15.814], [5.962, 7.11, 20.06], [10.066, 3.533, 18.29], [8.364, 1.84, 23.262], [4.584, 8.837, 21.869], [7.11, 8.835, 21.678], [7.074, 3.592, 23.632], [1.824, 7.089, 23.629], [4.556, 0.038, 18.235], [1.86, 5.337, 21.673], [1.951, 5.457, 19.587], [8.121, 7.008, 15.864], [4.584, 5.338, 21.869], [0.448, 0.094, 22.162], [3.241, 3.812, 19.606], [0.886, 7.161, 15.984], [0.701, 3.743, 20.01], [1.959, 8.822, 19.526], [2.258, 1.874, 19.639], [9.516, 7.089, 23.682], [5.932, 0.19, 19.891], [0.451, 7.09, 22.157], [5.702, 7.088, 22.162], [3.115, 5.338, 23.258], [3.114, 1.84, 23.261], [4.264, 7.088, 23.686], [7.389, 5.293, 19.542], [3.116, 8.837, 23.26], [7.108, 1.839, 21.679], [7.071, 0.089, 23.632], [1.721, 9.061, 16.144], [5.004, -0.015, 16.251], [1.544, 7.337, 11.124], [3.954, 0.068, 12.294], [0.191, 4.762, 14.351], [9.627, 0.608, 11.637], [1.9, 9.063, 11.708], [5.853, 5.342, 18.216], [6.359, 10.024, 12.116], [9.248, 8.576, 9.985], [9.542, 7.082, 17.519], [8.177, 0.253, 10.696], [0.703, 3.194, 16.452], [4.667, 7.127, 16.523], [2.697, 1.867, 15.391], [7.584, 5.13, 14.496], [7.481, 1.837, 16.328], [4.92, 7.037, 18.404], [3.628, 1.841, 18.12], [8.486, 0.133, 19.787], [3.559, 4.728, 16.94], [3.913, 0.625, 14.78], [6.665, 8.926, 15.917]]}, "run_times": ["melt and quench of 2 cells with the learned potential PET-MAD, 64 runs (166 atoms): 2,570 to 5,156 s each on 4 vCPUs (AMD EPYC, Intel Xeon).", "r²SCAN relaxation, 128 runs (166 atoms): 388 to 4,850 s each on 16 vCPUs (AMD EPYC, Intel Xeon).", "HSE06 single point, 4 runs (166 atoms): 879 to 1,239 s each on 16 vCPUs (AMD EPYC, Intel Xeon)."]}